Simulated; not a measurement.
{"step": "Al(CH3)2BrCl* → Al(CH3)2Cl* + Br*", "face": "Al₃Ta(110)", "about": "Part of a network of reactions for the thermal atomic layer deposition of Al3Ta on itself. The slab was cut from the crystal at rev-vdW-DF2's lattice (a = 3.846, c = 8.550 Å), and is 8.1 Å thick, with its lowest 57% of atoms held and Al outermost. In rev-vdW-DF2 it had the lowest surface energy of 23 endings of 9 low-index faces that aren't polar, each in its smallest cell, at chemical potentials midway between those of the film's equilibria with its two neighbouring solids. In rev-vdW-DF2's tests of this slab with Cl, CO and an adatom, a finer k-mesh than the energies' moved an energy of adsorption by up to 0.01 eV (0.7%), a wider cell (where the site was the same) by 0.01 eV (0.6%), and more held layers by 0.04 eV (2.3%), where the percentages are of those energies' mean size.", "method": "Plane-wave PAW DFT in our DFT code. rev-vdW-DF2 made the structures and vibrations, from starts that learned potentials proposed, and r²SCAN+rVV10, optB88-vdW and RPBE are single points on those structures. optB88-vdW is close kin to rev-vdW-DF2, so their agreement shows little, and RPBE has no dispersion, so it binds large fragments too weakly. A star marks what is adsorbed. Each fragment is alone in its cell on a clean face, where a film that grows is crowded and rough. Energies are electronic, with no zero-point energy unless they say so. The slab is Al66Ta18, with its lowest 48 atoms held, in a cell of 1.40 nm² by 27.5 Å, with a dipole correction. Its k-mesh is 2×2 shifted for structures and 3×3 for energies, which are extrapolated from a Gaussian smearing of 0.2 eV. Each energy had a search for lower electronic states. rev-vdW-DF2's also tested for a magnet, and the other methods have spin only where it found one. Wavenumbers are with the slab held still, so by the reduced mass the stretch of a bond to one of its atoms is too low, by up to about half where that atom is much the lighter. Reactants and products are each at their lowest found, and apart, from runs that aren't among those timed here. For a metal complex that any cycle doses, a whole silane, H2, O2, O3 and N2O, that is only among the forms in which it lands from the gas. Atoms count as bonded within 1.22 times the sum of their covalent radii plus 0.1 Å, and hollows of different stacking aren't told apart.", "search": "The learned potential PET-MAD began 18 scans and 40 guesses with the bonds half made, and refined the lowest, which it also tried at 24 other places. Another learned potential climbed from 32 copies of the lowest tops. DFT tried 3 of the lowest paths, and a lower one may exist. Moves between sites and conformers are taken to be faster than the step. One calculator jumped between all these structures, which is the likely cause of any warning on its trajectory's energy.", "known_errors": ["Against 15 barriers of small molecules on Ru, Rh, Ir and NiAl, derived from measurements (three are those of functionals that match molecular beams, one of them RPBE), the mean absolute error was 0.41 eV (46% of the mean size) in rev-vdW-DF2, 0.50 (55%) in r²SCAN+rVV10, 0.35 (39%) in optB88-vdW and 0.16 (18%) in RPBE. On average rev-vdW-DF2 put the 7 from the gas 0.56 eV (77%) too low, the 5 splittings on the surface 0.29 eV (31%) too low and the 3 recombinations 0.28 eV (22%) too high. In rev-vdW-DF2, 29 differences between them of over 0.2 eV (0.87 on average) were 58% off, and 86% had the right sign. So rev-vdW-DF2 missed our pass mark (0.2 eV and 25%, with differences under 50% off and 85% right in sign). RPBE met it. Trends between faces are barely tested. No measured case had a halogen, a precursor or a large ligand, or was on Mo or a silicide.", "In all 26 whole reactions that were checked against tabulated enthalpies (of metal halides, carbonyls and RuO₄), all four methods put the way from the gaseous precursor to the film too far uphill, by a mean 1.6 to 1.9 eV a molecule (47% to 57% of the mean size). Their spread doesn't show this error, and how it's shared among the steps is unknown.", "A random 162 steps were searched again on PET-MAD alone, about three times as hard and from another seed. In rev-vdW-DF2 its top was over 0.1 eV lower (about 14% of a typical barrier) in 24, and that much higher in 11. Only 10 of the lower ones were converged saddles that lead to the products, and those were at most 0.5 eV lower.", "As a test of the program alone, VASP made r²SCAN+rVV10 single points on the same structures for 1099 steps of smaller fragments without spin. Its barriers differed from our DFT code's by a mean 0.004 eV (0.6% of their mean size), and by at most 0.03."], "outcome": "The top is a saddle that was converged on DFT's forces, with a negative curvature along its mode. DFT relaxations from its two sides gave the structures before and after it. Those could stop at 0.05 eV/Å, so either may be a shelf and no true minimum.", "reaction_energy_eV": {"rev-vdW-DF2": -0.29, "r²SCAN+rVV10": -0.41, "optB88-vdW": -0.16, "RPBE": -0.09, "range": "0.32 eV, 135% of their mean size (0.25 eV without RPBE)", "signs": "agree"}, "in_rev-vdW-DF2": {"apart": {"Al(CH3)2BrCl*": "Br to 1 Al; Cl to 1 Al", "Al(CH3)2Cl*": "Al to 3 Al and 1 Ta; C to 1 Al; Cl to 1 Al", "Br*": "Br to 2 Al"}, "along_the_path": {"before": {"eV_against_the_top_on_the_structures_mesh": -0.52, "parting_Al1–Br2_Å": 2.47, "bonded": "Br to 1 Al; Cl to 1 Al"}, "top": {"eV_against_the_top_on_the_structures_mesh": 0.0, "parting_Al1–Br2_Å": 2.85, "bonded": "Br to 1 Al; Cl to 1 Al"}, "after": {"eV_against_the_top_on_the_structures_mesh": -0.29, "parting_Al1–Br2_Å": 4.74, "bonded": "Al to 1 Al; Br to 2 Al; Cl to 1 Al"}}, "at_the_top": {"bonds_to_the_slab_Å": {"Br2–Al(s)": [2.47], "Cl11–Al(s)": [2.35]}, "own_bonds_Å": {"Al1–Br2": 2.85, "Al1–C3": 1.96, "Al1–C7": 1.96, "Al1–Cl11": 2.4}, "bader_charge_e": -0.96, "bader_charges_e": {"Al1": 2.13, "Br2": -0.79, "C3": -0.71, "C7": -0.71, "Cl11": -0.89}, "work_function_eV": {"clean": 4.01, "with_it": 4.33}, "largest_move_of_a_slab_atom_Å": 0.15, "structure_Å": "Al1 0.00 0.00 3.16; Br2 2.77 0.26 2.55; C3 0.06 1.74 4.04; H4 -0.86 1.90 4.64; H5 0.12 2.55 3.30; H6 0.93 1.83 4.70; C7 0.22 -1.89 3.62; H8 1.12 -2.04 4.24; H9 0.33 -2.50 2.71; H10 -0.66 -2.26 4.16; Cl11 -2.30 -0.02 2.50; Al(s) 3.24 -0.07 0.15; Al(s) -2.20 -0.10 0.15"}}, "run_times": ["a search for a fragment's poses with the learned potential PET-MAD (95 atoms): 739 s on 16 vCPUs (AMD EPYC).", "a search for a step's saddles with the learned potential PET-MAD (95 atoms): 1,231 s on 16 vCPUs (AMD EPYC).", "rev-vdW-DF2 search for a saddle and its ends in our DFT code, with the learned potential PET-MAD choosing the steps, 2 runs (95 atoms): 476 to 1,845 s each on 16 vCPUs (AMD EPYC).", "rev-vdW-DF2 relaxation of a slab in our DFT code (84 atoms): 35 s on 16 vCPUs (AMD EPYC).", "rev-vdW-DF2 single point on a slab in our DFT code, with a search for lower electronic states, 3 runs (84 to 95 atoms): 17 to 265 s each on 16 vCPUs (AMD EPYC).", "r²SCAN+rVV10 single point on a slab in our DFT code, with a search for lower electronic states, 2 runs (84 to 95 atoms): 101 to 220 s each on 16 vCPUs (AMD EPYC, Intel Xeon).", "optB88-vdW single point on a slab in our DFT code, with a search for lower electronic states, 2 runs (84 to 95 atoms): 38 to 97 s each on 16 vCPUs (AMD EPYC, Intel Xeon).", "RPBE single point on a slab in our DFT code, with a search for lower electronic states, 2 runs (84 to 95 atoms): 43 to 66 s each on 16 vCPUs (AMD EPYC, Intel Xeon).", "searches for saddles and their ends with a learned potential, and not DFT (95 atoms): 24 s on one shared H100.", "rev-vdW-DF2 force constants of an adsorbate by finite differences in our DFT code, 2 runs (95 atoms): 550 to 623 s each on 16 vCPUs (AMD EPYC)."]}